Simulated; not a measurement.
{"material": "amorphous Ba₀.₆Al₀.₄O₀.₇₃N₀.₃₁ on GaN", "family": "amorphous insulators on GaN and silicon carbide", "design": {"channel": "GaN", "host": "Ba", "guest": "Al", "share": 0.4, "nitrogen": 0.3}, "what": "one periodic stack of amorphous Ba₀.₆Al₀.₄O₀.₇₃N₀.₃₁ and GaN(0001), with two interfaces", "formula": "Al22Ba33Ga120H18N140O45", "method": "Quenched from the melt with the learned potential PET-MAD, and partly relaxed in r²SCAN with the channel's inner planes held. The barriers use this stack's line-up, HSE06 edges for the channel, and dielectric-dependent PBE0 edges for the vibrating glass. The channel is two mirrored halves, whose backs are capped with hydrogen and face each other across a gap.", "check_against_measurements": {"summary": "Barriers for holes were compared with 18 photoemission values from three groups, mostly of simple oxides on GaN. A change of insulator within one group's values was 0.63 eV off, against 1.03 eV for predicting no change, but among the metal oxides alone it was hardly better than predicting no change. Barriers for electrons failed the same check (1.6 eV off, no better than no change), and oxynitrides, the interface's own dipole and the other properties are unchecked.", "properties": {"barrier for holes": {"bar": "missed, with an error in a change of 0.63 eV, where 0.5 was allowed and predicting no change gives 1.03", "least_change_taken_as_resolved": "0.65 eV"}}, "failed": {"barrier for electrons": "an error in a change of 1.63 eV, against a bar of 0.50 and 1.60 for predicting no change"}}, "known_limit": "Against 12 measured cases on GaN and SiC, ten of this method's conduction edges were within about 0.8 eV, as often high as low. MgO's was about 3 eV too low, and that of an oxide of Al and Ti 1.5 eV too high. So a change in the barrier for electrons between insulators was no better than predicting none.", "caveats": ["By our own rule, a cell is partly crystallised if its cations' strongest Bragg peak is over half a perfect crystal's. Glassy ones have 0.15 to 0.4 of it, and some lie between.", "The hybrid's gaps of these glasses can miss those of real films by about 2 eV either way. Silica's is 9.9 eV against a measured 8.9 (Afanas'ev and Stesmans, 2000), and MgO's barriers on GaN are 2.3 eV for holes and 0.1 for electrons, against a measured 1.2 and 2.8 (Supardan and colleagues, 2019)."], "quench_ps": 13.8, "partly_crystallised": false, "strongest_bragg_peak_of_the_cations": 0.193, "barriers_ev": {"electrons": 0.075, "holes": -0.262}, "r2scan_gap_at_one_k_point_ev": 0.022, "largest_force_left_ev_angstrom": 0.772, "structure_from_learned_potential": {"lattice_angstrom": [[9.567, 5.524, 0.0], [-9.567, 5.524, 0.0], [0.0, 0.0, 52.654]], "sites_fractional": [["Ga", 0.0023, 0.5031, 0.5259], ["Ga", 0.1676, 0.8309, 0.5355], ["Ga", 0.0004, 0.9987, 0.5253], ["Ga", 0.1715, 0.3372, 0.5332], ["Ga", 0.3426, 0.6713, 0.5321], ["Ga", 0.3356, 0.1672, 0.5321], ["Ga", 0.5039, 0.504, 0.5326], ["Ga", 0.6705, 0.8365, 0.5316], ["Ga", 0.5006, 0.0024, 0.5335], ["Ga", 0.6645, 0.3324, 0.532], ["Ga", 0.8348, 0.667, 0.5363], ["Ga", 0.8362, 0.171, 0.5364], ["N", 0.1727, 0.6681, 0.5203], ["N", 0.3293, 0.9982, 0.5208], ["N", 0.1681, 0.1685, 0.5208], ["N", 0.3359, 0.5022, 0.5206], ["N", 0.5039, 0.8383, 0.52], ["N", 0.5, 0.3352, 0.52], ["N", 0.6726, 0.6688, 0.5206], ["N", 0.8368, 0.0067, 0.5208], ["N", 0.671, 0.1686, 0.5215], ["N", 0.8331, 0.5004, 0.5207], ["N", 0.0008, 0.8305, 0.5215], ["N", 0.0031, 0.3343, 0.5216], ["Ga", 0.1697, 0.669, 0.4828], ["Ga", 0.3329, 0.9995, 0.4839], ["Ga", 0.1692, 0.1687, 0.4827], ["Ga", 0.3343, 0.5009, 0.4834], ["Ga", 0.5003, 0.8344, 0.4832], ["Ga", 0.5, 0.3339, 0.4832], ["Ga", 0.6676, 0.6666, 0.4838], ["Ga", 0.8314, 0.0009, 0.4829], ["Ga", 0.667, 0.1664, 0.4841], ["Ga", 0.8311, 0.5, 0.4829], ["Ga", 0.0, 0.8299, 0.4833], ["Ga", 0.9999, 0.3311, 0.4833], ["N", 0.0, 0.5, 0.4714], ["N", 0.1667, 0.8333, 0.4714], ["N", 0.0, 0.0, 0.4714], ["N", 0.1667, 0.3333, 0.4714], ["N", 0.3333, 0.6667, 0.4714], ["N", 0.3333, 0.1667, 0.4714], ["N", 0.5, 0.5, 0.4714], ["N", 0.6667, 0.8333, 0.4714], ["N", 0.5, 0.0, 0.4714], ["N", 0.6667, 0.3333, 0.4714], ["N", 0.8333, 0.6667, 0.4714], ["N", 0.8333, 0.1667, 0.4714], ["Ga", 0.0, 0.5, 0.4342], ["Ga", 0.1667, 0.8333, 0.4342], ["Ga", 0.0, 0.0, 0.4342], ["Ga", 0.1667, 0.3333, 0.4342], ["Ga", 0.3333, 0.6667, 0.4342], ["Ga", 0.3333, 0.1667, 0.4342], ["Ga", 0.5, 0.5, 0.4342], ["Ga", 0.6667, 0.8333, 0.4342], ["Ga", 0.5, 0.0, 0.4342], ["Ga", 0.6667, 0.3333, 0.4342], ["Ga", 0.8333, 0.6667, 0.4342], ["Ga", 0.8333, 0.1667, 0.4342], ["N", 0.1667, 0.6667, 0.4221], ["N", 0.3333, 1.0, 0.4221], ["N", 0.1667, 0.1667, 0.4221], ["N", 0.3333, 0.5, 0.4221], ["N", 0.5, 0.8333, 0.4221], ["N", 0.5, 0.3333, 0.4221], ["N", 0.6667, 0.6667, 0.4221], ["N", 0.8333, 1.0, 0.4221], ["N", 0.6667, 0.1667, 0.4221], ["N", 0.8333, 0.5, 0.4221], ["N", 0.0, 0.8333, 0.4221], ["N", 1.0, 0.3333, 0.4221], ["Ga", 0.1667, 0.6667, 0.3849], ["Ga", 0.3333, 1.0, 0.3849], ["Ga", 0.1667, 0.1667, 0.3849], ["Ga", 0.3333, 0.5, 0.3849], ["Ga", 0.5, 0.8333, 0.3849], ["Ga", 0.5, 0.3333, 0.3849], ["Ga", 0.6667, 0.6667, 0.3849], ["Ga", 0.8333, 1.0, 0.3849], ["Ga", 0.6667, 0.1667, 0.3849], ["Ga", 0.8333, 0.5, 0.3849], ["Ga", 0.0, 0.8333, 0.3849], ["Ga", 1.0, 0.3333, 0.3849], ["N", 0.0, 0.5, 0.3727], ["N", 0.1667, 0.8333, 0.3727], ["N", 0.0, 0.0, 0.3727], ["N", 0.1667, 0.3333, 0.3727], ["N", 0.3333, 0.6667, 0.3727], ["N", 0.3333, 0.1667, 0.3727], ["N", 0.5, 0.5, 0.3727], ["N", 0.6667, 0.8333, 0.3727], ["N", 0.5, 0.0, 0.3727], ["N", 0.6667, 0.3333, 0.3727], ["N", 0.8333, 0.6667, 0.3727], ["N", 0.8333, 0.1667, 0.3727], ["Ga", 0.0, 0.5, 0.3356], ["Ga", 0.1667, 0.8333, 0.3356], ["Ga", 0.0, 0.0, 0.3356], ["Ga", 0.1667, 0.3333, 0.3356], ["Ga", 0.3333, 0.6667, 0.3356], ["Ga", 0.3333, 0.1667, 0.3356], ["Ga", 0.5, 0.5, 0.3356], ["Ga", 0.6667, 0.8333, 0.3356], ["Ga", 0.5, 0.0, 0.3356], ["Ga", 0.6667, 0.3333, 0.3356], ["Ga", 0.8333, 0.6667, 0.3356], ["Ga", 0.8333, 0.1667, 0.3356], ["N", 0.1667, 0.6667, 0.3234], ["N", 0.3333, 1.0, 0.3234], ["N", 0.1667, 0.1667, 0.3234], ["N", 0.3333, 0.5, 0.3234], ["N", 0.5, 0.8333, 0.3234], ["N", 0.5, 0.3333, 0.3234], ["N", 0.6667, 0.6667, 0.3234], ["N", 0.8333, 1.0, 0.3234], ["N", 0.6667, 0.1667, 0.3234], ["N", 0.8333, 0.5, 0.3234], ["N", 0.0, 0.8333, 0.3234], ["N", 1.0, 0.3333, 0.3234], ["H", 0.3333, 1.0, 0.304], ["H", 0.1667, 0.1667, 0.304], ["H", 0.3333, 0.5, 0.304], ["H", 0.5, 0.8333, 0.304], ["H", 0.6667, 0.6667, 0.304], ["H", 0.6667, 0.1667, 0.304], ["H", 0.8333, 0.5, 0.304], ["H", 0.0, 0.8333, 0.304], ["H", 1.0, 0.3333, 0.304], ["Ga", 0.0004, 0.4961, 0.9965], ["Ga", 0.2009, 0.8426, 0.9973], ["Ga", 0.9996, 0.9982, 0.006], ["Ga", 0.1673, 0.335, 0.0009], ["Ga", 0.3314, 0.6636, 0.9997], ["Ga", 0.3349, 0.17, 0.0007], ["Ga", 0.5016, 0.5017, 0.0015], ["Ga", 0.6563, 0.8351, 0.0002], ["Ga", 0.4841, 0.9931, 1.0], ["Ga", 0.6646, 0.3315, 0.0004], ["Ga", 0.8376, 0.6675, 0.0058], ["Ga", 0.833, 0.1659, 0.9998], ["N", 0.1635, 0.6624, 0.0101], ["N", 0.3319, 0.0096, 0.0148], ["N", 0.1653, 0.1675, 0.0117], ["N", 0.3345, 0.5003, 0.0122], ["N", 0.4924, 0.8299, 0.0135], ["N", 0.5012, 0.3366, 0.0129], ["N", 0.6699, 0.6715, 0.0108], ["N", 0.8304, 0.9962, 0.0117], ["N", 0.6617, 0.1607, 0.0102], ["N", 0.8363, 0.4985, 0.011], ["N", 0.0118, 0.8342, 0.0081], ["N", 0.9995, 0.3336, 0.0119], ["Ga", 0.166, 0.6656, 0.0486], ["Ga", 0.3336, 0.0011, 0.0506], ["Ga", 0.1691, 0.169, 0.0502], ["Ga", 0.3333, 0.5008, 0.0498], ["Ga", 0.4982, 0.8329, 0.05], ["Ga", 0.5001, 0.3332, 0.0499], ["Ga", 0.6652, 0.6673, 0.05], ["Ga", 0.8312, 0.9999, 0.0501], ["Ga", 0.6651, 0.1649, 0.0489], ["Ga", 0.8343, 0.4973, 0.0497], ["Ga", 0.0036, 0.8337, 0.0504], ["Ga", 0.0, 0.334, 0.0493], ["N", 0.0, 0.5, 0.0615], ["N", 0.1667, 0.8333, 0.0615], ["N", 0.0, 0.0, 0.0615], ["N", 0.1667, 0.3333, 0.0615], ["N", 0.3333, 0.6667, 0.0615], ["N", 0.3333, 0.1667, 0.0615], ["N", 0.5, 0.5, 0.0615], ["N", 0.6667, 0.8333, 0.0615], ["N", 0.5, 0.0, 0.0615], ["N", 0.6667, 0.3333, 0.0615], ["N", 0.8333, 0.6667, 0.0615], ["N", 0.8333, 0.1667, 0.0615], ["Ga", 0.0, 0.5, 0.0986], ["Ga", 0.1667, 0.8333, 0.0986], ["Ga", 0.0, 0.0, 0.0986], ["Ga", 0.1667, 0.3333, 0.0986], ["Ga", 0.3333, 0.6667, 0.0986], ["Ga", 0.3333, 0.1667, 0.0986], ["Ga", 0.5, 0.5, 0.0986], ["Ga", 0.6667, 0.8333, 0.0986], ["Ga", 0.5, 0.0, 0.0986], ["Ga", 0.6667, 0.3333, 0.0986], ["Ga", 0.8333, 0.6667, 0.0986], ["Ga", 0.8333, 0.1667, 0.0986], ["N", 0.1667, 0.6667, 0.1108], ["N", 0.3333, 1.0, 0.1108], ["N", 0.1667, 0.1667, 0.1108], ["N", 0.3333, 0.5, 0.1108], ["N", 0.5, 0.8333, 0.1108], ["N", 0.5, 0.3333, 0.1108], ["N", 0.6667, 0.6667, 0.1108], ["N", 0.8333, 1.0, 0.1108], ["N", 0.6667, 0.1667, 0.1108], ["N", 0.8333, 0.5, 0.1108], ["N", 0.0, 0.8333, 0.1108], ["N", 1.0, 0.3333, 0.1108], ["Ga", 0.1667, 0.6667, 0.148], ["Ga", 0.3333, 1.0, 0.148], ["Ga", 0.1667, 0.1667, 0.148], ["Ga", 0.3333, 0.5, 0.148], ["Ga", 0.5, 0.8333, 0.148], ["Ga", 0.5, 0.3333, 0.148], ["Ga", 0.6667, 0.6667, 0.148], ["Ga", 0.8333, 1.0, 0.148], ["Ga", 0.6667, 0.1667, 0.148], ["Ga", 0.8333, 0.5, 0.148], ["Ga", 0.0, 0.8333, 0.148], ["Ga", 1.0, 0.3333, 0.148], ["N", 0.0, 0.5, 0.1601], ["N", 0.1667, 0.8333, 0.1601], ["N", 0.0, 0.0, 0.1601], ["N", 0.1667, 0.3333, 0.1601], ["N", 0.3333, 0.6667, 0.1601], ["N", 0.3333, 0.1667, 0.1601], ["N", 0.5, 0.5, 0.1601], ["N", 0.6667, 0.8333, 0.1601], ["N", 0.5, 0.0, 0.1601], ["N", 0.6667, 0.3333, 0.1601], ["N", 0.8333, 0.6667, 0.1601], ["N", 0.8333, 0.1667, 0.1601], ["Ga", 0.0, 0.5, 0.1973], ["Ga", 0.1667, 0.8333, 0.1973], ["Ga", 0.0, 0.0, 0.1973], ["Ga", 0.1667, 0.3333, 0.1973], ["Ga", 0.3333, 0.6667, 0.1973], ["Ga", 0.3333, 0.1667, 0.1973], ["Ga", 0.5, 0.5, 0.1973], ["Ga", 0.6667, 0.8333, 0.1973], ["Ga", 0.5, 0.0, 0.1973], ["Ga", 0.6667, 0.3333, 0.1973], ["Ga", 0.8333, 0.6667, 0.1973], ["Ga", 0.8333, 0.1667, 0.1973], ["N", 0.1667, 0.6667, 0.2095], ["N", 0.3333, 1.0, 0.2095], ["N", 0.1667, 0.1667, 0.2095], ["N", 0.3333, 0.5, 0.2095], ["N", 0.5, 0.8333, 0.2095], ["N", 0.5, 0.3333, 0.2095], ["N", 0.6667, 0.6667, 0.2095], ["N", 0.8333, 1.0, 0.2095], ["N", 0.6667, 0.1667, 0.2095], ["N", 0.8333, 0.5, 0.2095], ["N", 0.0, 0.8333, 0.2095], ["N", 1.0, 0.3333, 0.2095], ["H", 0.3333, 1.0, 0.2288], ["H", 0.1667, 0.1667, 0.2288], ["H", 0.3333, 0.5, 0.2288], ["H", 0.5, 0.8333, 0.2288], ["H", 0.6667, 0.6667, 0.2288], ["H", 0.6667, 0.1667, 0.2288], ["H", 0.8333, 0.5, 0.2288], ["H", 0.0, 0.8333, 0.2288], ["H", 1.0, 0.3333, 0.2288], ["N", 0.8351, 0.637, 0.5716], ["O", 0.057, 0.7297, 0.666], ["O", 0.1347, 0.4414, 0.855], ["Ba", 0.6091, 0.1663, 0.6651], ["O", 0.5824, 0.7308, 0.6126], ["O", 0.242, 0.6255, 0.7501], ["Ba", 0.4195, 0.3988, 0.7297], ["O", 0.995, 0.4644, 0.961], ["O", 0.8655, 0.1733, 0.9653], ["Ba", 0.1608, 0.4098, 0.7761], ["Al", 0.0512, 0.1727, 0.9015], ["O", 0.0111, 0.8779, 0.6082], ["Ba", 0.7115, 0.4921, 0.6918], ["Ba", 0.3323, 0.0304, 0.9307], ["N", 0.6237, 0.9939, 0.8662], ["Al", 0.015, 0.3178, 0.9519], ["O", 0.9946, 0.6182, 0.6161], ["Al", 0.377, 0.3455, 0.9019], ["Ba", 0.2481, 0.0937, 0.7845], ["O", 0.3782, 0.6959, 0.5687], ["N", 0.4793, 0.0061, 0.5687], ["Ba", 0.7963, 0.7152, 0.6344], ["Al", 0.5027, 0.4764, 0.7985], ["Ba", 0.419, 0.7131, 0.6476], ["Al", 0.9773, 0.3303, 0.657], ["O", 0.4853, 0.4871, 0.9649], ["N", 0.6402, 0.2713, 0.7192], ["O", 0.3901, 0.5479, 0.8033], ["O", 0.613, 0.8503, 0.9667], ["Ba", 0.7597, 0.7547, 0.7593], ["O", 0.1623, 0.9052, 0.712], ["Al", 0.023, 0.5803, 0.6486], ["N", 0.7053, 0.379, 0.8559], ["Ba", 0.9888, 0.5188, 0.8281], ["Ba", 0.8923, 0.3391, 0.7244], ["O", 0.4704, 0.9104, 0.679], ["Ba", 0.2422, 0.9458, 0.6344], ["N", 0.9894, 0.2784, 0.9175], ["Al", 0.5066, 0.8721, 0.8911], ["N", 0.4401, 0.2996, 0.8156], ["O", 0.4298, 0.5748, 0.6917], ["N", 0.5052, 0.5113, 0.5694], ["Al", 0.5366, 0.6865, 0.5806], ["O", 0.647, 0.4734, 0.6137], ["O", 0.6423, 0.5586, 0.8243], ["Ba", 0.4407, 0.7962, 0.778], ["O", 0.4347, 0.0372, 0.7753], ["O", 0.6172, 0.8725, 0.7444], ["N", 0.923, 0.7978, 0.7983], ["Al", 0.4506, 0.8253, 0.9548], ["O", 0.3393, 0.81, 0.6128], ["Al", 0.0656, 0.8287, 0.8211], ["O", 0.4952, 0.9079, 0.9241], ["O", 0.3539, 0.4771, 0.918], ["Ba", 0.0726, 0.908, 0.8782], ["O", 0.7344, 0.7985, 0.8471], ["Ba", 0.032, 0.123, 0.5988], ["Ba", 0.041, 0.0596, 0.7118], ["Al", 0.3369, 0.8368, 0.58], ["O", 0.9334, 0.4285, 0.7773], ["O", 0.6114, 0.7834, 0.8935], ["Ba", 0.7775, 0.9781, 0.9327], ["O", 0.65, 0.3495, 0.9657], ["Ba", 0.4432, 0.019, 0.7262], ["Ba", 0.6597, 0.9982, 0.6006], ["Al", 0.7365, 0.9132, 0.8704], ["O", 0.6716, 0.8366, 0.5661], ["O", 0.1853, 0.227, 0.7488], ["N", 0.858, 0.7912, 0.6968], ["N", 0.3232, 0.3182, 0.616], ["Al", 0.0023, 0.7361, 0.5896], ["O", 0.18, 0.3532, 0.9644], ["Al", 0.0101, 0.7625, 0.6979], ["Ba", 0.6528, 0.3079, 0.776], ["Ba", 0.6959, 0.6076, 0.8897], ["O", 0.3506, 0.189, 0.9654], ["O", 0.3418, 0.6428, 0.9613], ["O", 0.4653, 0.4199, 0.8703], ["Ba", 0.4112, 0.0, 0.8355], ["Ba", 0.8073, 0.3533, 0.6046], ["Al", 0.4982, 0.3417, 0.9549], ["O", 0.194, 0.3367, 0.5682], ["Al", 0.804, 0.7237, 0.8264], ["O", 0.1708, 0.7559, 0.8101], ["Al", 0.4898, 0.3229, 0.6268], ["N", 0.2177, 0.1832, 0.8962], ["O", 0.973, 0.601, 0.7139], ["Al", 0.3474, 0.346, 0.582], ["N", 0.1588, 0.7844, 0.5701], ["Ba", 0.4198, 0.6318, 0.8485], ["O", 0.6326, 0.3299, 0.5677], ["O", 0.5068, 0.3351, 0.9212], ["Al", 0.3404, 0.4902, 0.9511], ["Al", 0.5538, 0.3952, 0.8421], ["O", 0.5003, 0.3309, 0.6606], ["O", 0.9944, 0.2504, 0.6848], ["Al", 0.4834, 0.1623, 0.5818], ["Ba", 0.239, 0.6586, 0.703], ["O", 0.9082, 0.2159, 0.6303], ["Ba", 0.1722, 0.5454, 0.9001], ["N", 0.3555, 0.9013, 0.9707], ["N", 0.1406, 0.505, 0.6496], ["N", 0.5139, 0.1738, 0.616], ["Ba", 0.2782, 0.358, 0.6643], ["N", 0.7541, 0.3981, 0.8785], ["O", 0.8674, 0.4163, 0.6584], ["N", 0.9123, 0.027, 0.8839], ["O", 0.8565, 0.1844, 0.5708], ["N", 0.5745, 0.4987, 0.7665], ["Ba", 0.1696, 0.5207, 0.5988], ["Ba", 0.2063, 0.239, 0.8448], ["Ba", 0.6372, 0.8258, 0.7004], ["Ba", 0.0497, 0.6839, 0.7629], ["O", 0.3372, 0.7784, 0.8784], ["O", 0.3481, 0.1929, 0.568], ["Ba", 0.847, 0.2305, 0.8658], ["Al", 0.6605, 0.501, 0.5806], ["O", 0.9339, 0.7074, 0.8456], ["Ba", 0.7824, 0.3579, 0.928], ["N", 0.1783, 0.9955, 0.8366]]}, "structure_after_r2scan": {"lattice_angstrom": [[9.567, 5.524, 0.0], [-9.567, 5.524, 0.0], [0.0, 0.0, 52.654]], "sites_fractional": [["Ga", 0.0014, 0.4997, 0.5368], ["Ga", 0.1661, 0.828, 0.5356], ["Ga", 0.0002, 0.9982, 0.5233], ["Ga", 0.1677, 0.3351, 0.5334], ["Ga", 0.339, 0.6702, 0.5319], ["Ga", 0.3353, 0.1651, 0.5323], ["Ga", 0.501, 0.501, 0.5328], ["Ga", 0.6688, 0.8339, 0.532], ["Ga", 0.5009, 0.0012, 0.5334], ["Ga", 0.6666, 0.3333, 0.5321], ["Ga", 0.8324, 0.6626, 0.5365], ["Ga", 0.8378, 0.1713, 0.5363], ["N", 0.17, 0.6658, 0.521], ["N", 0.3292, 0.9971, 0.5207], ["N", 0.1684, 0.1673, 0.5208], ["N", 0.3342, 0.5007, 0.5208], ["N", 0.5036, 0.8364, 0.52], ["N", 0.4989, 0.3334, 0.5201], ["N", 0.6698, 0.6663, 0.5208], ["N", 0.8351, 0.0032, 0.5208], ["N", 0.6705, 0.1675, 0.5214], ["N", 0.8342, 0.4999, 0.5212], ["N", 0.9993, 0.8297, 0.5218], ["N", 0.0021, 0.3318, 0.5214], ["Ga", 0.1664, 0.6654, 0.4842], ["Ga", 0.3324, 0.9988, 0.4841], ["Ga", 0.1703, 0.1703, 0.4827], ["Ga", 0.3339, 0.5008, 0.4837], ["Ga", 0.4996, 0.8338, 0.4834], ["Ga", 0.5008, 0.3341, 0.4834], ["Ga", 0.6676, 0.666, 0.4841], ["Ga", 0.83, 0.0012, 0.483], ["Ga", 0.6673, 0.1669, 0.4843], ["Ga", 0.8343, 0.4999, 0.4844], ["Ga", 0.9998, 0.8279, 0.4834], ["Ga", 0.9998, 0.3341, 0.4845], ["N", 0.0, 0.5, 0.4714], ["N", 0.1667, 0.8333, 0.4714], ["N", 0.0, 0.0, 0.4714], ["N", 0.1667, 0.3333, 0.4714], ["N", 0.3333, 0.6667, 0.4714], ["N", 0.3333, 0.1667, 0.4714], ["N", 0.5, 0.5, 0.4714], ["N", 0.6667, 0.8333, 0.4714], ["N", 0.5, 0.0, 0.4714], ["N", 0.6667, 0.3333, 0.4714], ["N", 0.8333, 0.6667, 0.4714], ["N", 0.8333, 0.1667, 0.4714], ["Ga", 0.0, 0.5, 0.4342], ["Ga", 0.1667, 0.8333, 0.4342], ["Ga", 0.0, 0.0, 0.4342], ["Ga", 0.1667, 0.3333, 0.4342], ["Ga", 0.3333, 0.6667, 0.4342], ["Ga", 0.3333, 0.1667, 0.4342], ["Ga", 0.5, 0.5, 0.4342], ["Ga", 0.6667, 0.8333, 0.4342], ["Ga", 0.5, 0.0, 0.4342], ["Ga", 0.6667, 0.3333, 0.4342], ["Ga", 0.8333, 0.6667, 0.4342], ["Ga", 0.8333, 0.1667, 0.4342], ["N", 0.1667, 0.6667, 0.4221], ["N", 0.3333, 1.0, 0.4221], ["N", 0.1667, 0.1667, 0.4221], ["N", 0.3333, 0.5, 0.4221], ["N", 0.5, 0.8333, 0.4221], ["N", 0.5, 0.3333, 0.4221], ["N", 0.6667, 0.6667, 0.4221], ["N", 0.8333, 1.0, 0.4221], ["N", 0.6667, 0.1667, 0.4221], ["N", 0.8333, 0.5, 0.4221], ["N", 0.0, 0.8333, 0.4221], ["N", 1.0, 0.3333, 0.4221], ["Ga", 0.1667, 0.6667, 0.3849], ["Ga", 0.3333, 1.0, 0.3849], ["Ga", 0.1667, 0.1667, 0.3849], ["Ga", 0.3333, 0.5, 0.3849], ["Ga", 0.5, 0.8333, 0.3849], ["Ga", 0.5, 0.3333, 0.3849], ["Ga", 0.6667, 0.6667, 0.3849], ["Ga", 0.8333, 1.0, 0.3849], ["Ga", 0.6667, 0.1667, 0.3849], ["Ga", 0.8333, 0.5, 0.3849], ["Ga", 0.0, 0.8333, 0.3849], ["Ga", 1.0, 0.3333, 0.3849], ["N", 0.0, 0.5, 0.3727], ["N", 0.1667, 0.8333, 0.3727], ["N", 0.0, 0.0, 0.3727], ["N", 0.1667, 0.3333, 0.3727], ["N", 0.3333, 0.6667, 0.3727], ["N", 0.3333, 0.1667, 0.3727], ["N", 0.5, 0.5, 0.3727], ["N", 0.6667, 0.8333, 0.3727], ["N", 0.5, 0.0, 0.3727], ["N", 0.6667, 0.3333, 0.3727], ["N", 0.8333, 0.6667, 0.3727], ["N", 0.8333, 0.1667, 0.3727], ["Ga", 0.0, 0.5, 0.3356], ["Ga", 0.1667, 0.8333, 0.3356], ["Ga", 0.0, 0.0, 0.3356], ["Ga", 0.1667, 0.3333, 0.3356], ["Ga", 0.3333, 0.6667, 0.3356], ["Ga", 0.3333, 0.1667, 0.3356], ["Ga", 0.5, 0.5, 0.3356], ["Ga", 0.6667, 0.8333, 0.3356], ["Ga", 0.5, 0.0, 0.3356], ["Ga", 0.6667, 0.3333, 0.3356], ["Ga", 0.8333, 0.6667, 0.3356], ["Ga", 0.8333, 0.1667, 0.3356], ["N", 0.1667, 0.6667, 0.3234], ["N", 0.3333, 1.0, 0.3234], ["N", 0.1667, 0.1667, 0.3234], ["N", 0.3333, 0.5, 0.3234], ["N", 0.5, 0.8333, 0.3234], ["N", 0.5, 0.3333, 0.3234], ["N", 0.6667, 0.6667, 0.3234], ["N", 0.8333, 1.0, 0.3234], ["N", 0.6667, 0.1667, 0.3234], ["N", 0.8333, 0.5, 0.3234], ["N", 0.0, 0.8333, 0.3234], ["N", 1.0, 0.3333, 0.3234], ["H", 0.3333, 1.0, 0.304], ["H", 0.1667, 0.1667, 0.304], ["H", 0.3333, 0.5, 0.304], ["H", 0.5, 0.8333, 0.304], ["H", 0.6667, 0.6667, 0.304], ["H", 0.6667, 0.1667, 0.304], ["H", 0.8333, 0.5, 0.304], ["H", 0.0, 0.8333, 0.304], ["H", 1.0, 0.3333, 0.304], ["Ga", 0.9989, 0.4955, 0.9968], ["Ga", 0.1962, 0.8417, 0.9979], ["Ga", 0.9957, 0.9906, 0.998], ["Ga", 0.1651, 0.3314, 0.0008], ["Ga", 0.3312, 0.6629, 0.9998], ["Ga", 0.3317, 0.1677, 0.0012], ["Ga", 0.5012, 0.5009, 0.0018], ["Ga", 0.6578, 0.8362, 0.9994], ["Ga", 0.4832, 0.9913, 0.9999], ["Ga", 0.6649, 0.3323, 0.0005], ["Ga", 0.8407, 0.6747, 0.9994], ["Ga", 0.8328, 0.1632, 0.9996], ["N", 0.164, 0.6611, 0.0106], ["N", 0.3334, 0.0093, 0.0151], ["N", 0.1607, 0.1631, 0.0114], ["N", 0.3327, 0.4984, 0.0124], ["N", 0.4925, 0.8288, 0.0136], ["N", 0.5003, 0.3354, 0.0132], ["N", 0.6693, 0.6713, 0.0108], ["N", 0.8309, 0.9953, 0.0116], ["N", 0.6618, 0.1606, 0.0104], ["N", 0.8355, 0.5019, 0.0105], ["N", 0.0148, 0.8335, 0.0108], ["N", 0.9987, 0.3327, 0.0121], ["Ga", 0.1658, 0.666, 0.0484], ["Ga", 0.333, 0.0007, 0.0505], ["Ga", 0.1655, 0.1655, 0.049], ["Ga", 0.333, 0.5003, 0.0495], ["Ga", 0.499, 0.8328, 0.0497], ["Ga", 0.4998, 0.3329, 0.0498], ["Ga", 0.6676, 0.6682, 0.049], ["Ga", 0.8333, 0.9993, 0.0489], ["Ga", 0.6654, 0.1648, 0.0485], ["Ga", 0.8346, 0.5008, 0.0486], ["Ga", 0.0036, 0.8342, 0.0486], ["Ga", 0.9997, 0.3338, 0.049], ["N", 0.0, 0.5, 0.0615], ["N", 0.1667, 0.8333, 0.0615], ["N", 0.0, 0.0, 0.0615], ["N", 0.1667, 0.3333, 0.0615], ["N", 0.3333, 0.6667, 0.0615], ["N", 0.3333, 0.1667, 0.0615], ["N", 0.5, 0.5, 0.0615], ["N", 0.6667, 0.8333, 0.0615], ["N", 0.5, 0.0, 0.0615], ["N", 0.6667, 0.3333, 0.0615], ["N", 0.8333, 0.6667, 0.0615], ["N", 0.8333, 0.1667, 0.0615], ["Ga", 0.0, 0.5, 0.0986], ["Ga", 0.1667, 0.8333, 0.0986], ["Ga", 0.0, 0.0, 0.0986], ["Ga", 0.1667, 0.3333, 0.0986], ["Ga", 0.3333, 0.6667, 0.0986], ["Ga", 0.3333, 0.1667, 0.0986], ["Ga", 0.5, 0.5, 0.0986], ["Ga", 0.6667, 0.8333, 0.0986], ["Ga", 0.5, 0.0, 0.0986], ["Ga", 0.6667, 0.3333, 0.0986], ["Ga", 0.8333, 0.6667, 0.0986], ["Ga", 0.8333, 0.1667, 0.0986], ["N", 0.1667, 0.6667, 0.1108], ["N", 0.3333, 1.0, 0.1108], ["N", 0.1667, 0.1667, 0.1108], ["N", 0.3333, 0.5, 0.1108], ["N", 0.5, 0.8333, 0.1108], ["N", 0.5, 0.3333, 0.1108], ["N", 0.6667, 0.6667, 0.1108], ["N", 0.8333, 1.0, 0.1108], ["N", 0.6667, 0.1667, 0.1108], ["N", 0.8333, 0.5, 0.1108], ["N", 0.0, 0.8333, 0.1108], ["N", 1.0, 0.3333, 0.1108], ["Ga", 0.1667, 0.6667, 0.148], ["Ga", 0.3333, 1.0, 0.148], ["Ga", 0.1667, 0.1667, 0.148], ["Ga", 0.3333, 0.5, 0.148], ["Ga", 0.5, 0.8333, 0.148], ["Ga", 0.5, 0.3333, 0.148], ["Ga", 0.6667, 0.6667, 0.148], ["Ga", 0.8333, 1.0, 0.148], ["Ga", 0.6667, 0.1667, 0.148], ["Ga", 0.8333, 0.5, 0.148], ["Ga", 0.0, 0.8333, 0.148], ["Ga", 1.0, 0.3333, 0.148], ["N", 0.0, 0.5, 0.1601], ["N", 0.1667, 0.8333, 0.1601], ["N", 0.0, 0.0, 0.1601], ["N", 0.1667, 0.3333, 0.1601], ["N", 0.3333, 0.6667, 0.1601], ["N", 0.3333, 0.1667, 0.1601], ["N", 0.5, 0.5, 0.1601], ["N", 0.6667, 0.8333, 0.1601], ["N", 0.5, 0.0, 0.1601], ["N", 0.6667, 0.3333, 0.1601], ["N", 0.8333, 0.6667, 0.1601], ["N", 0.8333, 0.1667, 0.1601], ["Ga", 0.0, 0.5, 0.1973], ["Ga", 0.1667, 0.8333, 0.1973], ["Ga", 0.0, 0.0, 0.1973], ["Ga", 0.1667, 0.3333, 0.1973], ["Ga", 0.3333, 0.6667, 0.1973], ["Ga", 0.3333, 0.1667, 0.1973], ["Ga", 0.5, 0.5, 0.1973], ["Ga", 0.6667, 0.8333, 0.1973], ["Ga", 0.5, 0.0, 0.1973], ["Ga", 0.6667, 0.3333, 0.1973], ["Ga", 0.8333, 0.6667, 0.1973], ["Ga", 0.8333, 0.1667, 0.1973], ["N", 0.1667, 0.6667, 0.2095], ["N", 0.3333, 1.0, 0.2095], ["N", 0.1667, 0.1667, 0.2095], ["N", 0.3333, 0.5, 0.2095], ["N", 0.5, 0.8333, 0.2095], ["N", 0.5, 0.3333, 0.2095], ["N", 0.6667, 0.6667, 0.2095], ["N", 0.8333, 1.0, 0.2095], ["N", 0.6667, 0.1667, 0.2095], ["N", 0.8333, 0.5, 0.2095], ["N", 0.0, 0.8333, 0.2095], ["N", 1.0, 0.3333, 0.2095], ["H", 0.3333, 1.0, 0.2288], ["H", 0.1667, 0.1667, 0.2288], ["H", 0.3333, 0.5, 0.2288], ["H", 0.5, 0.8333, 0.2288], ["H", 0.6667, 0.6667, 0.2288], ["H", 0.6667, 0.1667, 0.2288], ["H", 0.8333, 0.5, 0.2288], ["H", 0.0, 0.8333, 0.2288], ["H", 1.0, 0.3333, 0.2288], ["N", 0.8293, 0.6368, 0.5723], ["O", 0.0393, 0.7183, 0.6674], ["O", 0.1368, 0.4447, 0.8547], ["Ba", 0.6132, 0.1558, 0.6635], ["O", 0.5751, 0.7219, 0.6128], ["O", 0.2192, 0.5725, 0.7501], ["Ba", 0.39, 0.4325, 0.7338], ["O", 0.995, 0.4624, 0.9617], ["O", 0.8647, 0.1724, 0.9653], ["Ba", 0.1267, 0.3756, 0.7813], ["Al", 0.0492, 0.1733, 0.8998], ["O", 0.0052, 0.8767, 0.6082], ["Ba", 0.7025, 0.4691, 0.6948], ["Ba", 0.3202, 0.0248, 0.9314], ["N", 0.6238, 0.018, 0.8687], ["Al", 0.0124, 0.3151, 0.9514], ["O", 0.9873, 0.619, 0.6167], ["Al", 0.3817, 0.3512, 0.9015], ["Ba", 0.2692, 0.1043, 0.7834], ["O", 0.3762, 0.6955, 0.5686], ["N", 0.4797, 0.0047, 0.5685], ["Ba", 0.7883, 0.705, 0.6329], ["Al", 0.5077, 0.4644, 0.8], ["Ba", 0.4069, 0.7037, 0.6467], ["Al", 0.9729, 0.3228, 0.6559], ["O", 0.4777, 0.4786, 0.9659], ["N", 0.6652, 0.2547, 0.7197], ["O", 0.3695, 0.5036, 0.8049], ["O", 0.6097, 0.856, 0.9665], ["Ba", 0.7455, 0.7519, 0.7575], ["O", 0.1698, 0.8786, 0.714], ["Al", 0.0142, 0.5741, 0.6488], ["N", 0.7327, 0.4173, 0.86], ["Ba", 0.9923, 0.5399, 0.8304], ["Ba", 0.9212, 0.3351, 0.7217], ["O", 0.4728, 0.902, 0.6794], ["Ba", 0.2386, 0.9443, 0.6328], ["N", 0.9881, 0.2776, 0.9171], ["Al", 0.4978, 0.8777, 0.8899], ["N", 0.4721, 0.2977, 0.8183], ["O", 0.4311, 0.5752, 0.6907], ["N", 0.4999, 0.506, 0.5698], ["Al", 0.5318, 0.6818, 0.5806], ["O", 0.6416, 0.4644, 0.6138], ["O", 0.6387, 0.5721, 0.8261], ["Ba", 0.4042, 0.7661, 0.7784], ["O", 0.4452, 0.0245, 0.7777], ["O", 0.5587, 0.8314, 0.7415], ["N", 0.9094, 0.8031, 0.7958], ["Al", 0.4446, 0.8219, 0.9545], ["O", 0.3393, 0.8118, 0.6124], ["Al", 0.0572, 0.8433, 0.8178], ["O", 0.4775, 0.8947, 0.9235], ["O", 0.353, 0.4769, 0.9185], ["Ba", 0.0931, 0.9243, 0.8758], ["O", 0.7213, 0.831, 0.8408], ["Ba", 0.0255, 0.12, 0.599], ["Ba", 0.0661, 0.0504, 0.7114], ["Al", 0.3366, 0.8378, 0.5798], ["O", 0.9269, 0.4266, 0.7843], ["O", 0.6012, 0.7876, 0.8894], ["Ba", 0.7698, 0.9819, 0.9307], ["O", 0.6455, 0.3442, 0.9661], ["Ba", 0.4607, 0.0092, 0.727], ["Ba", 0.6551, 0.993, 0.6012], ["Al", 0.7307, 0.9276, 0.8682], ["O", 0.6676, 0.8308, 0.5664], ["O", 0.169, 0.2153, 0.7499], ["N", 0.8648, 0.7874, 0.7071], ["N", 0.32, 0.3049, 0.6163], ["Al", 0.998, 0.7351, 0.5895], ["O", 0.1769, 0.3517, 0.9647], ["Al", 0.006, 0.7459, 0.7006], ["Ba", 0.6607, 0.3013, 0.7734], ["Ba", 0.7218, 0.6391, 0.8856], ["O", 0.3489, 0.1836, 0.9663], ["O", 0.3419, 0.6403, 0.9625], ["O", 0.4742, 0.4288, 0.8711], ["Ba", 0.4278, 0.0254, 0.8325], ["Ba", 0.8092, 0.3508, 0.6034], ["Al", 0.4938, 0.3359, 0.9549], ["O", 0.1914, 0.3309, 0.5684], ["Al", 0.7956, 0.7444, 0.8243], ["O", 0.1553, 0.7622, 0.8067], ["Al", 0.4873, 0.312, 0.6271], ["N", 0.2191, 0.1911, 0.8945], ["O", 0.9705, 0.5819, 0.7143], ["Al", 0.3429, 0.3388, 0.5823], ["N", 0.1584, 0.7899, 0.5707], ["Ba", 0.4256, 0.6383, 0.8474], ["O", 0.6305, 0.3275, 0.5678], ["O", 0.4985, 0.325, 0.9217], ["Al", 0.3376, 0.4875, 0.9513], ["Al", 0.5747, 0.4099, 0.8445], ["O", 0.4961, 0.3162, 0.661], ["O", 0.0028, 0.2441, 0.6828], ["Al", 0.4828, 0.1596, 0.5816], ["Ba", 0.2442, 0.6642, 0.7039], ["O", 0.8871, 0.1975, 0.6311], ["Ba", 0.1731, 0.5478, 0.8987], ["N", 0.3516, 0.8969, 0.9716], ["N", 0.1318, 0.4975, 0.6477], ["N", 0.5133, 0.1661, 0.6158], ["Ba", 0.2776, 0.355, 0.6636], ["N", 0.8021, 0.4465, 0.8812], ["O", 0.8631, 0.4073, 0.6592], ["N", 0.9078, 0.0222, 0.8832], ["O", 0.8528, 0.1721, 0.5709], ["N", 0.5713, 0.4868, 0.7674], ["Ba", 0.1607, 0.522, 0.5959], ["Ba", 0.2262, 0.2588, 0.8432], ["Ba", 0.6399, 0.8202, 0.6987], ["Ba", 0.0244, 0.6661, 0.7628], ["O", 0.3303, 0.7839, 0.8763], ["O", 0.3465, 0.1886, 0.568], ["Ba", 0.8516, 0.2457, 0.8654], ["Al", 0.6558, 0.4963, 0.5807], ["O", 0.9267, 0.7368, 0.8443], ["Ba", 0.7878, 0.3721, 0.9284], ["N", 0.1801, 0.0101, 0.8324]]}, "definitions": "The barrier for holes is the channel's valence edge less the insulator's, and that for electrons is the insulator's conduction edge less the channel's. By our own rule, the glass's valence edge passes over one filled level for every 20 anions, which in oxides usually puts it 0.2 to 0.7 eV under the highest, and with nitrogen can put it further. Its conduction edge passes over up to as many empty levels that are spread over fewer than ten atoms.", "run_times": ["r²SCAN and HSE06 on the channel's crystal (4 atoms): 11 s on 16 vCPUs (Intel Xeon).", "melt, quench and vibrations of the glass with PET-MAD, 6 runs (102 atoms): 1,482 to 1,594 s each on 4 vCPUs (AMD EPYC).", "r²SCAN relaxation of the glass in the DFT code, 6 runs (102 atoms): 341 to 949 s each on 16 vCPUs (Intel Xeon).", "levels of the glass in the DFT code, once with HSE06 and twice with dielectric-dependent PBE0, 6 runs (102 atoms): 366 to 526 s each on 16 vCPUs (Intel Xeon).", "melt and quench of the insulator on the channel with PET-MAD, 10 runs (288 atoms): 949 to 1,962 s each on 16 vCPUs (AMD EPYC, Intel Xeon).", "r²SCAN relaxation of the stack in the DFT code, 10 runs (378 atoms): 636 to 1,596 s each on 16 vCPUs (Intel Xeon)."]}